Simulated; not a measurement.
{"title": "The resistivity that dilute Os adds to W", "method": "Plane-wave PAW DFT in our DFT code, at 570 eV with a Fermi–Dirac smearing of 0.1 eV. In a small cell of 64 sites, r²SCAN relaxed each defect from one or more shaken starts with no symmetry, and the lowest end was searched for lower electronic and magnetic states in each functional but LAK, which is run without spin, and only where r²SCAN finds no moment. A moment that gains under 0.01 eV is dropped. That form, and up to two within 0.2 eV of it, were then relaxed with their symmetry held in a large cell of 216 sites at the crystal's own lattice, which chose between them. The resistivity is that of a lone defect in the infinite metal, to all orders in the large cell's self-consistent potential (on 4×4×4 k-points), and is averaged over its equivalent sites and orientations. One at.% is one defect for each 100 of the crystal's atoms. PBEsol, RPBE and LAK take the same structure, scaled to their own volume of the crystal. It's the cold, dilute limit, with no phonons, clusters or Kondo effect, and with no spin–orbit coupling unless that is named.", "our tests": "In our r²SCAN tests on about ten symmetric defects in six good metals, a denser mesh or a smearing of 0.04 eV changed the resistivity by at most 2%, and a cell of half the size by at most 4% (or 5% for one very weak scatterer). On 28 impurities' places, about twice as many fresh starts of the same kinds found nothing lower by more than about 0.01 eV, but other kinds of start often did. The functionals' spread is no bound on the error. Where H, B, C, N, O, F, P, S, Cl or Ar stands for a host atom, it was also searched from farther off that site. That found a lower form or pair at about one site in five, as their records say. Other guests had that search only in a few roomy hosts. About 600 of the searched sites also had a wider search in VASP, which led to a still lower form or pair at about 4% of them, so some of the rest probably have one too.", "lab check": "This method passed its lab check on elemental metals. The main method differed from the measured residual resistivities of 67 solutes and vacancies, in 12 elemental metals, by 30% on average, where our limit for passing is 35%. The 6 vacancies were off by a factor of 1.6 on average (5 too high), and the 12 solutes in cobalt by a factor of 1.6 on average (11 too low). The worst was a magnetic solute, too low by a factor of 4.9 in r²SCAN, but within a quarter in three other functionals. The main method differed from 6 less certain values, among them Ru's only two, by a factor of 2.3 on average. We found no measurement for Rh, Ir or a compound.", "host": {"formula": "W", "structure": "bcc", "space group": "Im-3m (229)", "a, b and c in r²SCAN, Å": [3.169, 3.169, 3.169]}, "defects": [{"defect": "Os on the W site", "the added resistivity in the dilute limit, in µΩ·cm per at.%, as a mean over directions": {"r²SCAN": 2.78, "PBEsol": 2.8, "RPBE": 3.04, "LAK": 3.79}, "the methods' range, as % of their mean": 33, "that resistivity from the small cell, in r²SCAN": {"relaxed": 2.75, "with the host's atoms left on their sites": 2.43, "relaxed, with spin–orbit coupling": 3.01}, "the relaxed defect, in r²SCAN": {"nearest atoms' distances from it, Å (and those of their sites in the perfect crystal)": ["8 W at 2.75 (2.74)", "6 W at 3.15 (3.17)"], "largest move of a host atom, Å": 0.02, "swelling of the crystal at a fixed number of sites, Å³, from the stress": -1.7, "Bader charge, e": -1.15}, "search": {"starts": 1}}], "series": ["The resistivity of Os in place of an atom in conductors for wiring", "The resistivity of foreign atoms on the W site of W"], "structures, in r²SCAN": {"crystal": {"primitive vectors, Å": [[-1.5845, 1.5845, 1.5845], [1.5845, -1.5845, 1.5845], [1.5845, 1.5845, -1.5845]], "atoms, Å": ["W 0 0 0"], "supercell, in primitive vectors": [[6, 0, 0], [0, 6, 0], [0, 0, 6]]}, "Os on the W site": {"place in the crystal, Å": [0.0, 0.0, 0.0], "nearest atoms, from there": ["Os 0 0 0", "W 1.589 1.589 -1.589", "W -1.589 -1.589 1.589", "W 1.589 -1.589 1.589", "W -1.589 1.589 -1.589", "W -1.589 1.589 1.589", "W 1.589 1.589 1.589", "W 1.589 -1.589 -1.589", "W -1.589 -1.589 -1.589", "W 3.148 0 0", "W -3.148 0 0", "W 0 3.148 0", "W 0 0 3.148", "W 0 -3.148 0", "W 0 0 -3.148", "W 0 -3.165 3.165", "W 0 3.165 -3.165", "W -3.165 0 3.165", "W 3.165 3.165 0", "W 3.165 0 3.165", "W -3.165 3.165 0", "W 0 3.165 3.165", "W 0 -3.165 -3.165", "W 3.165 0 -3.165", "W 3.165 -3.165 0", "W -3.165 0 -3.165", "W -3.165 -3.165 0"]}}, "run_times": ["r²SCAN relaxation of the perfect crystal in our DFT code (1 atoms): 5 s on 8 vCPUs (AMD EPYC).", "r²SCAN relaxations from several starts, without symmetry, in our DFT code (64 atoms): 886 s on 16 vCPUs (Intel Xeon 6975P-C).", "r²SCAN search for lower electronic states in our DFT code (64 atoms): 1,942 s on 16 vCPUs (Intel Xeon).", "PBEsol stresses of the perfect crystal, for its volume, in our DFT code (1 atoms): 7 s on 8 vCPUs (AMD EPYC).", "PBEsol search for lower electronic states in our DFT code (64 atoms): 236 s on 16 vCPUs (AMD EPYC 9755).", "RPBE stresses of the perfect crystal, for its volume, in our DFT code (1 atoms): 7 s on 8 vCPUs (AMD EPYC).", "RPBE search for lower electronic states in our DFT code (64 atoms): 633 s on 16 vCPUs (Intel Xeon).", "r²SCAN relaxation in our DFT code (216 atoms): 285 s on 16 vCPUs (Intel Xeon 6975P-C).", "r²SCAN residual resistivity in our DFT code, 3 runs (64 to 216 atoms): 62 to 802 s each on 16 vCPUs (AMD EPYC 9755, Intel Xeon 6975P-C).", "PBEsol residual resistivity in our DFT code (216 atoms): 498 s on 16 vCPUs (Intel Xeon 6975P-C).", "RPBE residual resistivity in our DFT code (216 atoms): 760 s on 16 vCPUs (AMD EPYC 9755).", "LAK stresses of the perfect crystal, for its volume, in our DFT code (1 atoms): 7 s on 8 vCPUs (AMD EPYC).", "LAK residual resistivity in our DFT code (216 atoms): 884 s on 16 vCPUs (AMD EPYC 9755).", "r²SCAN+SOC residual resistivity in our DFT code (64 atoms): 635 s on 16 vCPUs (AMD EPYC 9755).", "r²SCAN single point on the perfect supercell in our DFT code, 2 runs (64 to 216 atoms): 17 to 57 s each on 16 vCPUs (AMD EPYC).", "PBEsol single point on the perfect supercell in our DFT code (216 atoms): 54 s on 16 vCPUs (AMD EPYC).", "RPBE single point on the perfect supercell in our DFT code (216 atoms): 72 s on 16 vCPUs (AMD EPYC).", "r²SCAN stresses of the perfect crystal, for its volume, in our DFT code (1 atoms): 6 s on 8 vCPUs (AMD EPYC)."]}